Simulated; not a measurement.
{"formula": "YHf5N6", "space_group": "C2/m", "property": "electric field gradients and quadrupole couplings", "method": {"name": "r²SCAN", "program": "dft", "known_error": "In our tests on 74 crystals, 83 quadrupole couplings of various elements lay typically 10% from the measured ones, and within 25% four times in five, though small ones can be far off."}, "notes": ["The gradients are for atoms at rest. Vzz is the tensor's principal value of largest size. A coupling is the size of eQVzz/h, for the isotope's tabulated quadrupole moment Q (Stone, IAEA, INDC(NDS)-0833, 2021). A site's number counts its element's sites in the structure's order.", "Spin–orbit coupling is left out, which can move the gradients at and beside Hf. In our tests it moved some heavy elements' by next to nothing, and Bi's in Bi₂Se₃ by over half."], "caution": "Some of these results are doubtful; see the notes after them.", "structure": {"cell": {"a": 5.608, "b": 9.7, "c": 5.609, "beta": 109.47}, "sites": [["Y", "2a", 0, 0, 0], ["Hf", "2d", 0, 0.5, 0.5], ["Hf", "4g", 0, 0.3336, 0], ["Hf", "4h", 0, 0.1653, 0.5], ["N", "4i", 0.2585, 0, 0.7452], ["N", "8j", 0.242, 0.3285, 0.7408]], "relaxed_in": "r²SCAN", "starting_structure": "a calculated one from the Alexandria database"}, "values": {"sites": {"Y": {"Vzz_1e21_V_per_m2": -0.63, "asymmetry": 0.38}, "Hf1": {"Vzz_1e21_V_per_m2": -12.9, "asymmetry": 0.21, "isotope": "177Hf", "quadrupole_coupling_size_MHz": 1051, "highest_NQR_line_MHz": 224}, "Hf2": {"Vzz_1e21_V_per_m2": -1.8, "asymmetry": 0.9, "isotope": "177Hf", "quadrupole_coupling_size_MHz": 147, "highest_NQR_line_MHz": 28.7}, "Hf3": {"Vzz_1e21_V_per_m2": 6.8, "asymmetry": 0.04, "isotope": "177Hf", "quadrupole_coupling_size_MHz": 554, "highest_NQR_line_MHz": 119}, "N1": {"Vzz_1e21_V_per_m2": -1.01, "asymmetry": 0.19, "Vzz_axis": "along its bonds to Hf and Y", "isotope": "14N", "quadrupole_coupling_size_MHz": 0.5, "highest_NQR_line_MHz": 0.399}, "N2": {"Vzz_1e21_V_per_m2": -1.11, "asymmetry": 0.13, "Vzz_axis": "along its bonds to Hf and Y", "isotope": "14N", "quadrupole_coupling_size_MHz": 0.548, "highest_NQR_line_MHz": 0.429}}}, "ground_state": {"method": "r²SCAN", "program": "dft", "energy_above_hull_meV_per_atom": 43, "magnetic_order": "none"}, "notes_on_the_results": {"notes": ["By Löwdin's projections, N1's p orbital along the axis of Vzz holds 1.43 electrons, and the two across it 1.41 each on average; N2's p orbital along the axis of Vzz holds 1.44 electrons, and the two across it 1.41 each on average. These counts move charge from anions to cations, so they compare only between sites with like neighbours, and to about 0.03 electron. In our tests an imbalance of under 0.2 electron followed the gradient poorly.", "At Y, Hf1, Hf2 and Hf3, a coarser mesh of k-points may change the gradient by up to a quarter, or by 0.04 × 10²¹ V/m² where it is small.", "Where the asymmetry is near 1, Vzz's sign and axis say little."]}, "run_times": {"this_property": ["r²SCAN single point with electric field gradients, 2 runs (12 atoms): 15 s (600 k-points) and 29 s (1,584 k-points) on 16 vCPUs (AMD EPYC).", "r²SCAN single point (12 atoms, 600 k-points): 27 s on 16 vCPUs (AMD EPYC).", "Together these used 19 vCPU-minutes."]}}